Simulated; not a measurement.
{"formula": "C10H22PPt", "space_group": "P-1", "property": "orbital make-up of the electronic states", "method": {"name": "r²SCAN+rVV10, with Löwdin's projections of the states", "program": "our DFT code", "known_error": "In our tests on 61 crystals, our DFT code and VASP agreed within 0.05 eV on a centre and 1 point on a share nine times in ten, but another choice of orbitals often changes a share by 10 to 60% of itself, and typically moves a centre by 0.1 eV, or by 0.3 for an early metal's d and 0.7 for a metal's p."}, "notes": ["Our DFT code projects the states on free atoms' orbitals, made orthogonal by Löwdin's method, and our own script averages over energy, so counts and shares are approximate.", "A shell's centre is the mean energy of the middle 80% of its filled states, over all its element's atoms, and its marks are the means around their 10% and 90% points. Its count includes its share of the bonds, so a formally empty shell has one too.", "Energies are from the valence-band top, and states are counted down to −12 eV, or −17 for C 2p and P 3p. A shell may have gaps between its marks, so its centre is a mean and needn't be a level. Weight in a distant band can pull a mark far out, and the centre too.", "The shares of the highest filled and the lowest empty state are means over any states that are degenerate with them. Those within 0.3 eV can differ, since a flatter band nearby can outweigh that state.", "The rest of the states lies in shells that aren't named, such as most elements' outer s, or in no orbital, as between the atoms. Most metals' empty p shells aren't projected on, so their neighbours' counts and shares take in part of that weight.", "These states are calculated without spin–orbit coupling, which would split Pt 5d.", "The remaining notes are on the crystal's structure and ground state.", "In a crystal of molecules, the gap in r²SCAN+rVV10 was typically 35 to 45% narrower than by G₀W₀ in our tests."], "structure": {"cell": {"a": 7.821, "b": 8.045, "c": 9.78, "alpha": 93.83, "beta": 95.75, "gamma": 109.31}, "sites": [["Pt", "2i", 0.1167, 0.1095, 0.4301], ["C", "2i", -0.0066, 0.3002, 0.8793], ["C", "2i", 0.0479, 0.3262, 0.7344], ["C", "2i", 0.1206, 0.6819, 0.3641], ["C", "2i", 0.243, 0.2282, 0.2641], ["C", "2i", 0.193, 0.5085, 0.733], ["C", "2i", 0.2361, 0.0063, 0.9001], ["C", "2i", 0.3486, 0.3159, 0.3927], ["C", "2i", 0.3116, 0.1105, 0.7812], ["C", "2i", 0.3925, 0.9994, 0.6916], ["C", "2i", 0.4614, 0.2853, 0.839], ["P", "2i", 0.1199, 0.1397, 0.6648], ["H", "2i", -0.0711, 0.3967, 0.9087], ["H", "2i", 0.1046, 0.8321, 0.1175], ["H", "2i", 0.0865, 0.6622, 0.4688], ["H", "2i", 0.1696, 0.5762, 0.3277], ["H", "2i", 0.1111, 0.3202, 0.9568], ["H", "2i", 0.1624, 0.2933, 0.2057], ["H", "2i", 0.1361, 0.8771, 0.861], ["H", "2i", 0.2304, 0.809, 0.368], ["H", "2i", 0.1318, 0.6101, 0.7555], ["H", "2i", 0.239, 0.5244, 0.6315], ["H", "2i", 0.1707, 0.0756, 0.9656], ["H", "2i", 0.2881, 0.875, 0.6465], ["H", "2i", 0.2913, 0.1422, 0.2002], ["H", "2i", 0.3499, 0.4466, 0.429], ["H", "2i", 0.3123, 0.534, 0.8095], ["H", "2i", 0.3484, -0.0146, 0.965], ["H", "2i", 0.4533, 0.0704, 0.6075], ["H", "2i", 0.4222, 0.7438, 0.1095], ["H", "2i", 0.4735, 0.2905, 0.4263], ["H", "2i", 0.4152, 0.3597, 0.916], ["H", "2i", 0.4985, 0.9685, 0.756], ["H", "2i", 0.4901, 0.6304, 0.242]], "relaxed_in": "r²SCAN+rVV10", "starting_structure": "a measured one from the Crystallography Open Database"}, "values": {"filled_shells": {"Pt 5d": {"electrons_per_atom": 8.8, "centre_eV": -1.85, "lower_mark_eV": -5.3, "upper_mark_eV": -0.5}, "C 2p": {"electrons_per_atom": 3.3, "centre_eV": -4.98, "lower_mark_eV": -9.4, "upper_mark_eV": -2.4}, "P 3p": {"electrons_per_atom": 3.2, "centre_eV": -3.17, "lower_mark_eV": -8.9, "upper_mark_eV": 0.0}, "H 1s": {"electrons_per_atom": 0.7, "centre_eV": -5.02, "lower_mark_eV": -8.5, "upper_mark_eV": -3.0}}, "shares_within_0.3_eV_of_the_valence_band_top_percent": {"P 3p": 43, "C 2p": 31, "Pt 5d": 12, "H 1s": 4, "the rest": 10}, "shares_within_0.3_eV_of_the_conduction_band_bottom_percent": {"P 3p": 44, "Pt 5d": 35, "C 2p": 11, "H 1s": 3, "the rest": 7}, "shares_of_the_highest_filled_state_percent": {"P 3p": 62, "C 2p": 20, "Pt 5d": 10, "H 1s": 3, "the rest": 5}, "shares_of_the_lowest_empty_state_percent": {"P 3p": 44, "Pt 5d": 34, "C 2p": 11, "H 1s": 4, "the rest": 8}}, "ground_state": {"method": "r²SCAN+rVV10", "program": "our DFT code", "energy_above_hull_meV_per_atom": 97, "magnetic_order": "none"}, "notes_on_the_results": {"notes": ["The remaining notes are on the crystal's structure and ground state.", "Its volume ends 9% smaller than in the measured structure from which it began. The calculation leaves out thermal and zero-point expansion."]}, "run_times": {"this_property": ["Our DFT code, r²SCAN+rVV10 single point with density of states (68 atoms, 48 k-points, 384-point k-mesh for the density of states): 2.3 min on 16 vCPUs (AMD EPYC)."]}}